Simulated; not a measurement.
{"formula": "Zn7Ga", "space_group": "I4/mmm", "property": "relaxed structure and formation energy", "method": {"name": "r²SCAN", "program": "dft", "known_error": "On alloys and other crystals with few anions or none in our tests, it missed measured formation enthalpies by 0.05 eV per atom and volumes by 1.5% on average. Its competing phases and elements may have used any of our builds. Put on one zero, their energies agreed within 0.13 meV per atom in nine of ten, but about one magnetic run in fifty ended in another state."}, "notes": ["A learned potential took the relaxation's first steps, and DFT finished it. No distortion of lower symmetry was looked for, except any that an order of spins or orbitals brings, so the crystal may be unstable against one.", "The hull is built from a list of measured and predicted phases of these elements, in the same method. Most of those were relaxed by a learned potential and then loosely by DFT, which in a few left the potential's cell as it was.", "The states at the Fermi level are averaged over about 0.1 eV.", "A label such as Zn1 counts that element's sites, in the structure's order.", "The formation energy is relative to hcp Zn and α-Ga.", "Our list of phases has no other structure of this formula, so none was compared."], "caution": "Some of these results are doubtful; see the notes after them.", "structure": {"cell": {"a": 3.888, "c": 15.565}, "sites": [["Zn", "2a", 0, 0, 0], ["Zn", "4e", 0, 0, 0.2498], ["Zn", "8g", 0, 0.5, 0.128], ["Ga", "2b", 0, 0, 0.5]], "relaxed_in": "r²SCAN", "before_relaxation": {"source": "a calculated one from the Alexandria database", "space_group": "I4/mmm", "cell": {"a": 3.939, "c": 15.991}, "sites": [["Zn", "2a", 0, 0, 0], ["Zn", "4e", 0, 0, 0.2507], ["Zn", "8g", 0, 0.5, 0.1271], ["Ga", "2b", 0, 0, 0.5]]}}, "values": {"formation_energy_eV_per_atom": 0.047, "energy_above_hull_meV_per_atom": 47, "cohesive_energy_eV_per_atom": 1.6, "band_gap_eV": 0.0, "states_at_fermi_level_per_eV_per_atom": 0.28, "unenhanced_sommerfeld_coefficient_mJ_per_K2_per_mol_of_atoms": 0.66, "density_g_per_cm3": 7.45, "volume_Å3_per_atom": 14.7, "magnetic_order": "none", "dimensions_of_bonding": 3, "is_polar": false, "nearest_neighbours_Å": {"Zn–Zn": 2.72, "Zn–Ga": 2.75}, "neighbours": {"Zn1": "4 Ga at 2.75 Å and 8 Zn at 2.78 Å [cuboctahedron]", "Zn2": "12 Zn (8 at 2.72 and 4 at 2.75 Å) [cuboctahedron]", "Zn3": "10 Zn (4 at 2.72, 4 at 2.75 and 2 at 2.78 Å) and 2 Ga at 2.78 Å [cuboctahedron]", "Ga": "12 Zn (4 at 2.75 and 8 at 2.78 Å) [cuboctahedron]"}, "shortest_distances_of_other_pairs_Å": {"Ga–Ga": 3.89}, "lowest_mixture_of_other_formulas": [{"formula": "Zn", "share_of_atoms": 0.875}, {"formula": "Ga", "share_of_atoms": 0.125}], "energy_above_that_mixture_meV_per_atom": 47}, "notes_on_the_results": {"notes": ["In a separate calculation of its elastic constants at 0 K, a strain lowered the structure's energy, so it came out mechanically unstable. These values are for it undistorted.", "The relaxed crystal is itself among the listed phases, one from Alexandria.", "No lower state came from starting with parallel spins."]}, "run_times": {"relaxation_and_ground_state": ["The learned potential PET-MAD, first guess at the structure, which DFT may not use (8 atoms): 17 s on 4 vCPUs (AMD EPYC).", "r²SCAN single point, 5 runs (8 atoms): from 5 s (243 k-points, light settings) to 12 s (800 k-points) on 4 vCPUs (AMD EPYC), summing to 42 s.", "r²SCAN relaxation (8 atoms, 400 k-points, 5 steps): 13 s on 4 vCPUs (AMD EPYC).", "r²SCAN relaxation (8 atoms, 800 k-points, 4 steps): 9 s on 16 vCPUs (AMD EPYC).", "r²SCAN single point with band energies (8 atoms, 400 k-points, bands at 172 k-points): 19 s on 4 vCPUs (AMD EPYC).", "Together these used 8.5 vCPU-minutes."]}}